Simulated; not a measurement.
{"formula": "NaFe3(SO4)2(OH)6", "space_group": "C2", "property": "magnetic ground state among collinear orders", "method": {"name": "r²SCAN+U (U = 2.5 eV on Fe)", "program": "dft", "known_error": "On oxides and halides with a U in our tests, it told rightly whether a magnet has a net moment or is an antiferromagnet in 158 of 184, missed measured ordered moments by 0.3 μB on average, and gave an order to 10 of 11 that really have none. Its competing phases and elements may have used one too. Put on one zero, their energies agreed within 0.13 meV per atom in nine of ten, but about one magnetic run in fifty ended in another state."}, "notes": ["The moments are spins alone, and a site's is that within a sphere whose radius is about 0.4 of its atom's shortest bond.", "A label such as Fe2 counts that element's sites, in the structure's order.", "In our tests on oxides, the gap in r²SCAN with a U missed measured ones by 0.5 eV on average, and was about as often too wide as too narrow."], "caution": "Some of these results are doubtful; see the notes after them.", "structure": {"cell": {"a": 11.782, "b": 7.344, "c": 6.936, "beta": 121.2}, "sites": [["Na", "2a", 0, 0, 0], ["Fe", "2b", 0, 0.9812, 0.5], ["Fe", "4c", 0.249, 0.7322, 0.9998], ["H", "4c", 0.012, 0.688, 0.6936], ["H", "4c", 0.0126, 0.2781, 0.6919], ["H", "4c", 0.1931, 0.4824, 0.7183], ["S", "4c", 0.1868, 0.4819, 0.3141], ["O", "4c", 0.069, 0.1704, 0.7434], ["O", "4c", 0.07, 0.7944, 0.7421], ["O", "4c", 0.098, 0.4828, 0.4036], ["O", "4c", 0.1613, 0.3165, 0.1744], ["O", "4c", 0.1615, 0.6471, 0.1742], ["O", "4c", 0.1734, 0.9818, 0.4955], ["O", "4c", 0.2426, 0.4826, 0.8827]], "relaxed_in": "r²SCAN+U (U = 2.5 eV on Fe)", "starting_structure": "a measured one from the Crystallography Open Database"}, "values": {"magnetic_order": "antiferromagnetic", "kind_of_order_is_decided_in_this_method": true, "net_moment_μB_per_formula_unit": 0.0, "site_moments_μB": {"Fe2": [4.03, -4.03], "Fe1": [4.04, -4.04], "O6": [0.05, -0.05], "O4": [0.05, -0.05], "O5": [0.05, -0.05], "O1": [0.08, -0.08]}, "list_of_orders": [{"order": "the ground state's order (spins opposed in 2/3 of the Fe–Fe pairs at 3.68 Å, 1/3 at 5.89 Å and 1/3 at 6.37 Å)", "energy_meV_per_magnetic_atom": -73}, {"order": "spins opposed in 2/3 of the Fe–Fe pairs at 3.68 Å, 2/3 at 5.89 Å and 1/3 at 6.37 Å", "energy_meV_per_magnetic_atom": -73}, {"order": "spins opposed in 2/3 of the Fe–Fe pairs at 3.68 Å, 1/3 at 5.89 Å and 2/3 at 6.37 Å", "energy_meV_per_magnetic_atom": -73}, {"order": "spins opposed in 2/3 of the Fe–Fe pairs at 3.68 Å, 2/3 at 5.89 Å and 2/3 at 6.37 Å", "energy_meV_per_magnetic_atom": -73}, {"order": "parallel spins", "energy_meV_per_magnetic_atom": 0}]}, "measured": ["The measured magnetic order is antiferromagnetic, k = (0, 0, 3/2), at low temperature (quoted by Wills, arXiv:cond-mat/0110624, 2001).", "A real order can be non-collinear, or repeat over a longer distance than any of the few arrangements that are calculated."], "ground_state": {"method": "r²SCAN+U", "program": "dft", "energy_above_hull_meV_per_atom": 0}, "notes_on_the_results": {"notes": ["By their coarse meshes of k-points, the list's energies can be several meV off.", "The crystal's relaxation began in space group R-3m with 26 atoms in the primitive cell, and didn't keep that symmetry.", "Spins are opposed in all of the Fe1–Fe2 pairs at 3.66 Å and in all of the Fe2–Fe2 pairs at 3.67 Å. The spins form (010) layers 1.8 Å apart, two up and two down.", "This is the lowest state found from eight collinear starts. The list's distances and energies, per Fe, are from rougher runs with fewer k-points, on the structure relaxed from parallel spins. With the two compared states relaxed and with the full k-points, this state lies 76 meV per Fe below parallel spins. In rougher runs, whose k-points may differ, another magnetic order has nearly the lowest one's energy, and a gap in r²SCAN+U that is about 0.3 eV narrower. The list leaves out further states, from −38 up.", "By our own fit to the orders' energies, the Fe–Fe pairs at 3.68 Å favour opposed spins, yet this order has 1/3 of them parallel. So a non-collinear order, which this search leaves out, is likely to be lower."]}}